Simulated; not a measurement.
{"formula": "YPt2Zn3", "space_group": "P6/mmm", "property": "electric field gradients and quadrupole couplings", "method": {"name": "r²SCAN", "program": "dft", "known_error": "These runs use's own PAW data, which differ from the ground state's."}, "notes": ["The gradients are for atoms at rest. Vzz is the tensor's principal value of largest size. A coupling is the size of eQVzz/h, for the isotope's tabulated quadrupole moment Q (Stone, IAEA, INDC(NDS)-0833, 2021).", "Spin–orbit coupling is left out, which can move the gradients at and beside Pt. In our tests it moved some heavy elements' by next to nothing, and Bi's in Bi₂Se₃ by over half.", "We haven't compared a gradient at Pt with measurement, so the known error doesn't cover it."], "caution": "Some of these results are doubtful; see the notes after them.", "values": {"sites": {"Y": {"Vzz_1e21_V_per_m2": 16.0, "asymmetry": 0.0}, "Pt": {"Vzz_1e21_V_per_m2": 5.09, "asymmetry": 0.0, "Vzz_axis": "along c"}, "Zn": {"Vzz_1e21_V_per_m2": 8.27, "asymmetry": 0.62, "isotope": "67Zn", "quadrupole_coupling_size_MHz": 24.4, "highest_NQR_line_MHz": 6.87}}}, "structure": {"cell": {"a": 5.264, "c": 4.252}, "sites": [["Y", "1a", 0, 0, 0], ["Pt", "2c", "1/3", "2/3", 0], ["Zn", "3g", 0.5, 0, 0.5]], "relaxed_in": "r²SCAN", "starting_structure": "a calculated one from the Open Quantum Materials Database"}, "ground_state": {"method": "r²SCAN", "program": "dft", "energy_above_hull_meV_per_atom": 0, "magnetic_order": "none"}, "notes_on_the_results": {"notes": ["By Löwdin's projections in the DFT code, Pt's d orbitals hold 9.25 electrons, and dxy + dx²−y² − (dxz + dyz)/2 − dz² is +0.04, with z along the axis of Vzz. These counts move charge from anions to cations, so they compare only between sites with like neighbours, and to about 0.03 electron. A positive imbalance makes Vzz more positive, but uneven p orbitals, which aren't counted, often outweigh it.", "The gradient at Pt is what is left of large parts that cancel.", "At Y and Zn, a coarser mesh of k-points may change the gradient by up to a quarter, or by 0.04 × 10²¹ V/m² where it is small."]}, "run_times": {"this_property": ["r²SCAN single point with electric field gradients (6 atoms, 4,864 k-points): 81 s on 4 vCPUs (Intel Xeon).", "r²SCAN single point with electric field gradients on a coarser k-mesh as a check (6 atoms, 2,160 k-points): 11 s on 4 vCPUs (Intel Xeon).", "r²SCAN single point (6 atoms, 1,200 k-points): 15 s on 4 vCPUs (AMD EPYC).", "Together these used 7.1 vCPU-minutes."]}}